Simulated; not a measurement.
{"formula": "Mg2MnTi3S8", "space_group": "R-3m", "property": "surface energy and work function", "of": {"face": "(0 0 0 1)", "termination": "half a plane of Mn, with Mg at 0.77 Å beneath it as cut"}, "method": {"name": "r²SCAN on a slab", "program": "dft", "known_error": "In our r²SCAN tests on four faces of Fe and Ni, work functions were 0.25 to 1.0 eV too low, and Fe's mean surface energy matched measurement; other magnets' are untested."}, "notes": ["The surface stress is rough: in our test on one face of a metal, it went from 0.8 to 1.9 N/m with the mesh and the thickness.", "The moments are sizes, for each element's outermost atoms, however deep those lie. Each is within a sphere whose radius is about 0.4 of its atom's shortest bond, so a change in that bond at the face changes the value by that alone.", "The cut leaves half of one plane on each side, and a face that ends in a whole plane can have very different values.", "The cut breaks 6.6 Mn–S (2.54 Å) and 4.4 Mg–S (2.45 Å) bonds per nm², for the two new faces together.", "The slab is bare and stoichiometric. A learned potential (PET-OMat) chose its cut and starting positions, from which r²SCAN relaxed it. A reconstruction may have been missed, and no other thickness was tried.", "The remaining notes are on the crystal's structure and ground state.", "Without a U, r²SCAN can turn an insulating sulfide or selenide with moments into a metal, as r²SCAN did GaV₄S₈ in our tests, though most such metals had no gap in HSE06 either.", "r²SCAN can give a metal moments that are too large, or that the real one lacks, and can choose the wrong order."], "caution": "Some of these results are doubtful; see the notes after them.", "values": {"surface_energy_J_per_m2": 0.45, "work_function_eV": 4.86, "tensile_surface_stress_averaged_over_directions_N_per_m": 1.2, "outer_atoms_move_out_from_slab_middle_A": {"Mn": -0.78}, "moment_within_spheres_of_topmost_atoms_μB": {"Mn": 3.73, "Ti": {"least": 0.2, "greatest": 0.69}}, "their_moment_within_spheres_in_the_crystal_μB": {"Mn": 4.25, "Ti": 0.61}}, "structure": {"cell": {"a": 7.261, "c": 18.287}, "sites": [["Mg", "6c", 0, 0, 0.3757], ["Mn", "3a", 0, 0, 0], ["Ti", "9d", 0.5, 0, 0.5], ["S", "6c", 0, 0, 0.2418], ["S", "18h", 0.1546, 0.8454, 0.0894]], "relaxed_in": "r²SCAN", "starting_structure": "a calculated one from the Alexandria database", "slab": {"atoms": 56, "thickness_A": 12.2, "surface_cell": {"a": 7.26, "b": 12.58, "gamma": 90.0}}}, "ground_state": {"method": "r²SCAN", "program": "dft", "energy_above_hull_meV_per_atom": 67, "magnetic_order": "ferromagnetic", "kind_of_order_is_decided_in_this_method": false}, "notes_on_the_results": {"notes": ["Those differ slightly, which adds to the error of any difference between the runs, and can by itself fail a check.", "Relaxing moves Mg atoms by up to 2.0 Å, so the values are of a face that has rearranged, and may no longer end as it was cut.", "The slab was started in the crystal's magnetic order, and no other was tried, but the spins of some Ti atoms near a face turned over.", "The remaining notes are on the crystal's structure and ground state.", "The magnetic order is undecided, since the lowest states are too close to rank with confidence."]}, "run_times": {"this_property": ["The learned potential PET-OMat, first guess at the structure, which DFT may not use (14 atoms): 9 s on 4 vCPUs (AMD EPYC).", "The learned potential PET-OMat, screening and relaxations of candidate slabs, 3 runs (at most 96 atoms): from 1.8 min (1 face) to 8.9 min (13 faces) on 16 vCPUs, summing to 15 min.", "r²SCAN relaxation in a fixed cell, 3 runs (spin-polarised, cell with vacuum): from 60 s (28 atoms, 25 k-points, 6 steps) to 7.8 min (56 atoms, 15 k-points, 11 steps) on 16 vCPUs, summing to 12 min.", "r²SCAN single point, 8 runs (spin-polarised): from 76 s (28 atoms, 416 k-points) to 8.9 min (56 atoms, 32 k-points, cell with vacuum) on 16 vCPUs, summing to 25 min.", "r²SCAN relaxation in a fixed cell (56 atoms, 15 k-points, spin-polarised, cell with vacuum, 12 steps): 86 min on 16 vCPUs (Intel Xeon).", "r²SCAN single point with band energies (56 atoms, 40 k-points, bands at 17 k-points, spin-polarised, cell with vacuum): 15 min on 16 vCPUs (Intel Xeon).", "Together these used 41 vCPU-hours.", "These runs were for 4 cuts of its faces together."]}}